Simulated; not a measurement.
{"formula": "Ag5SbS4", "space_group": "Cmc2_1", "property": "point defect", "of": {"defect": "interstitial S"}, "method": {"name": "r²SCAN supercell at one k-point, searched from several starting structures in PBEsol, corrected for its size, and set against HSE06's band edges", "program": "VASP 6.6.1, with our DFT code for the band edges and the permittivity, and pydefect 0.10.1 for the correction"}, "notes": ["Charges from 0 to −2 were calculated, in a supercell of 60 atoms whose images lie 11.5 Å apart. There, at one mean-value k-point, away from Γ, VASP relaxed eight defect structures with PBEsol, and then, with r²SCAN, the best at each charge that the defect held. A relaxation stops, often at its first step in the second functional, once it is predicted to gain under 4 meV more in the first or 8 meV in the second, and that gain is counted. One that runs out of steps may have up to 50 meV left. The size correction (after Kumagai and Oba) uses a static permittivity taken as 15.2 to 19.0 by axis. In our DFT code's perturbation theory with r²SCAN a polar vibration is too near zero in frequency to fix the permittivity, and that vibration is taken as real and very soft.", "The band edges are HSE06's, by our DFT code, 1.6 eV apart. Aligned by the mean electrostatic potential, HSE06's valence-band top lies 0.45 eV below r²SCAN's, and its conduction-band bottom 0.11 eV above r²SCAN's, whose gap is 1.00 eV with the supercell's settings. These values leave out spin–orbit coupling, which narrows the ground state's gap by 0.03 eV. Unless it is said below, a deep level stays put while those edges move, so its depth changes by that edge's shift.", "Only its likeliest places were calculated, so a lower one may have been missed. Only the nearest neighbours are listed, so longer bonds may be left out.", "The remaining notes are on the crystal's structure and ground state.", "r²SCAN puts Cu's and Ag's filled d levels too high, so such a compound's gap is typically 0.6 to 1.1 eV too narrow, and can close."], "caution": "Some of these results are doubtful; see the notes after them.", "structure": {"cell": {"a": 7.79, "b": 12.387, "c": 8.811}, "sites": [["Ag", "4a", 0, 0.1426, 0], ["Ag", "8b", 0.1927, 0.0592, 0.3485], ["Ag", "8b", 0.1845, 0.3776, 0.161], ["Sb", "4a", 0, 0.3267, 0.5645], ["S", "4a", 0, 0.0254, 0.6522], ["S", "4a", 0, 0.4843, 0.9713], ["S", "8b", 0.2318, 0.2659, 0.3974]], "relaxed_in": "r²SCAN", "starting_structure": "a measured one from the Crystallography Open Database"}, "values": {"stable_charges": null, "transition_levels": null, "formation_energy_with_fermi_level_at_valence_band_top_eV": null, "formation_energy_with_fermi_level_in_mid_gap_eV": null}, "ground_state": {"method": "r²SCAN", "program": "our DFT code", "energy_above_hull_meV_per_atom": 8, "magnetic_order": "none"}, "notes_on_the_results": {"notes": ["The defect's levels aren't settled, since at a charge of −2 the whole cell rearranged. Started from the same rearrangement, the perfect supercell gains nothing that matters in PBEsol, so the rearrangement is the defect's own, and reaches too far for this cell.", "The study goes on without counting those runs of the defect, so none of the numbers below is settled. That leaves no calculated state at a charge of −2, though one there may be stable. It may lie far lower, so any formation energy below may be far too high, and any charge beyond those that were calculated is a guess. The states that are counted give no level in the gap.", "At a charge of 0, it has 1 S at 2.09 Å and 3 Ag at 2.39 to 2.51 Å, and one S atom has moved 1.0 Å away from it.", "Formation energy, not settled: 0.68 eV with the Fermi level in mid-gap (0.68 eV at the valence-band top and 0.68 eV at the conduction-band bottom), under the conditions of growth that favour the defect most, with a chemical potential, counted from the element at 0 K, of −0.04 eV for S, in equilibrium with solid Ag₂S from the Materials Project and solid AgS₂ (structure by analogy). Under the conditions that favour it least, it costs 0.34 eV more. These energies put the crystal 8 meV per atom above its competing phases of other formulas, which is within the functional's error, so it is taken as level with them, which narrows the chemical potentials' range or fixes them.", "At a charge of 0 and −2 at least one starting structure didn't settle, or rearranged the whole cell, and is left out. No run was made at a positive charge, since the search stops where PBEsol shows no level of the defect's own for more holes, so such a state isn't ruled out.", "These further numbers aren't settled. A state at a charge of −2 isn't counted, since the whole cell rearranged. If it is counted, then by r²SCAN's own states, at 0, −1 and −2, (0/−2) lies 0.09 eV below the conduction-band bottom."], "on_the_method": {"known_error": "This sort of defect wasn't checked systematically, but donors' levels deeper than 0.1 eV were 0.4 eV from measured ones on average, and anion vacancies' 0.6 eV; formation energies were 0.5 eV off for Schottky and Frenkel pairs, nearly all in halides, and a like calculation of neutral oxygen vacancies was 0.8 eV off."}}, "run_times": {"this_property": ["Our DFT code, r²SCAN single point (20 atoms, 36 k-points): 21 s on 4 vCPUs (AMD EPYC).", "Our DFT code, HSE06 single point with band energies (20 atoms, 45 k-points, bands at 1 k-point): 5.5 min on 16 vCPUs (AMD EPYC).", "Our DFT code, r²SCAN single point with band energies (20 atoms, 48 k-points, bands at 4 k-points): 32 s on 4 vCPUs (AMD EPYC).", "Our DFT code, r²SCAN DFPT Γ-point phonons, permittivity and Born charges with their ground state (20 atoms, 60 k-points, further k-points of its own for the field's response): 5.0 min on 16 vCPUs (AMD EPYC).", "Our DFT code, r²SCAN DFPT Γ-point phonons with their ground state (20 atoms, 240 k-points): 7.7 min on 16 vCPUs (AMD EPYC).", "pydefect, finite-size charge corrections, 5 runs: 2 s each on 4 vCPUs, summing to 10 s.", "Its runs, timed or not, include those on the perfect crystal, and any on an element, but not those behind its hull of competing phases."]}}